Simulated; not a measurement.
{"formula": "NpF3", "space_group": "P6_3/mmc", "property": "Mössbauer parameters", "of": {"nucleus": "237Np"}, "method": {"name": "r²SCAN", "program": "dft", "known_error": "In our tests its isomer shifts missed 6 measured ones by 6 mm/s on average, of a range of 92."}, "notes": ["The parameters are for atoms at rest. They are calculated with harder PAW data than usual. Velocities are for the γ ray of 59.54 keV. They are calculated without the U, on the structure and in the magnetic order that r²SCAN+U gave. The coupling is eQVzz, for the ground level's tabulated quadrupole moment Q of +3886 mb (Stone, IAEA, INDC(NDS)-0833, 2021).", "The isomer shift is against NpAl₂, from the density at the nucleus by a straight line that is fitted to the measured shifts of 6 sites. So few sites, of which only one is in a metal, make the known error itself unsure. The one of Np(VI) was missed by 16 mm/s when it was left out of the fit. We haven't compared this nucleus's calculated couplings with measured ones.", "Spin–orbit coupling is left out, which can move the gradients at and beside Np. In our tests it moved some heavy elements' by next to nothing, and Bi's in Bi₂Se₃ by over half.", "The gradients are those of the magnetic state, whose order, uneven filling of the orbitals or slight distortion can give a site a gradient or an asymmetry that the structure's symmetry forbids.", "The line was fitted to shifts from −57 to +35 mm/s, so one outside that range may be further off.", "The remaining notes are on the crystal's structure and ground state.", "A real form can lie above another if it is made at high pressure or temperature. DFT can also misrank two forms, as r²SCAN puts rutile above anatase, and hcp Co above bcc.", "The ground state's moments on neptunium are the spins alone, without the orbital moments that spin–orbit coupling brings. The real moments on neptunium, and their order, may be quite different, or they may vanish.", "With spin–orbit coupling a gap in r²SCAN+U is usually too narrow, so it needn't be nearer the real one than the gap without.", "r²SCAN+U can choose the wrong magnetic order, or give one to a crystal that really has none."], "caution": "The crystal's structure or ground state is in some doubt; see the notes after the results.", "structure": {"cell": {"a": 4.136, "c": 7.281}, "sites": [["Np", "2c", "1/3", "2/3", 0.25], ["F", "2b", 0, 0, 0.25], ["F", "4f", "1/3", "2/3", 0.5799]], "relaxed_in": "r²SCAN+U (U = 1 eV on Np)", "starting_structure": "a calculated one from the Materials Project"}, "values": {"sites": {"Np": {"isomer_shift_mm_per_s": 39, "quadrupole_coupling_mm_per_s": null}}}, "ground_state": {"method": "r²SCAN+U", "program": "dft", "energy_above_hull_meV_per_atom": 42, "magnetic_order": "ferromagnetic"}, "notes_on_the_results": {"notes": ["At Np the calculation gives a quadrupole coupling eQVzz of −16.56 mm/s, from Vzz = −8.46 at 73° to its shortest bond (to F) and η = 0.89, with Vzz in 10²¹ V/m².", "No quadrupole coupling is given as a value, since the f shell may be partly filled, and this calculation can't be relied on for which of its orbitals are filled.", "No hyperfine field is given, since at Np it usually comes mostly from the 5f electrons' orbital moment, which needs spin–orbit coupling.", "The remaining notes are on the crystal's structure and ground state.", "The crystal lies 42 meV per atom above another structure of this formula, one built by analogy in space group P6_3cm.", "An order of the f orbitals strains the crystal by up to 1.5% and shifts atoms by up to 0.04 Å, which is averaged out in the structure that is given.", "The electrons with a U may settle in several states, and this is the lowest that a search found in this cell. An order of f orbitals can distort a crystal far more here than it really does."]}, "run_times": {"this_property": ["r²SCAN single point (8 atoms, 96 k-points, spin-polarised): 19 s on 4 vCPUs (AMD EPYC).", "r²SCAN single point (8 atoms, 360 k-points, spin-polarised): 33 s on 16 vCPUs (AMD EPYC).", "r²SCAN single point with electric field gradients (8 atoms, 360 k-points, spin-polarised, 800 eV cutoff): 57 s on 16 vCPUs (AMD EPYC).", "Together these used 25 vCPU-minutes."]}}